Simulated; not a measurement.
{"formula": "BaSnTeO6", "space_group": "P312", "property": "electronic permittivity and Born charges", "method": {"name": "HSE06 perturbation theory, with the ions held, on the structure from r²SCAN", "program": "dft", "known_error": "In our tests of HSE06 on 19 crystals without moments, the electronic permittivity was typically 2% from the measured one, and at worst 35% too low."}, "notes": ["The indices and the reflectance, at normal incidence, hold well below the gap and above the vibrations, and the polarisability is by Clausius and Mossotti's relation. A single permittivity is a mean over directions, and the single index and the reflectance follow from the mean electronic permittivity. The principal indices are listed lowest first, and the birefringence is their spread.", "Tensors have x along a and y in the plane of a and b, and a Born tensor is that of the atom at its site's listed position, with a row for each direction of the field.", "The structure's stability wasn't tested in HSE06.", "The values leave out spin–orbit coupling.", "The remaining notes are on the crystal's structure and ground state.", "The gap in r²SCAN is typically 20 to 30% too narrow, by our tests."], "structure": {"cell": {"a": 5.352, "c": 5.778}, "sites": [["Ba", "1a", 0, 0, 0], ["Sn", "1d", "1/3", "2/3", 0.5], ["Te", "1f", "2/3", "1/3", 0.5], ["O", "6l", 0.3922, 0.0184, 0.6927]], "relaxed_in": "r²SCAN", "starting_structure": "a calculated one, made by putting other elements into a structure from the Materials Project or the Crystallography Open Database and relaxing it with the learned potential PET-OMat"}, "values": {"electronic_permittivity": 3.12, "refractive_index": 1.77, "principal_refractive_indices": [1.682, 1.807, 1.807], "birefringence": 0.125, "reflectance_below_the_gap": 0.077, "electronic_polarisability_Å3_per_formula_unit": 14.2, "electronic_permittivity_tensor": [[3.26, 0, 0], [0, 3.26, 0], [0, 0, 2.83]], "born_charges_e": [{"site": "Ba", "mean": 2.83, "tensor": [[2.51, 0, 0], [0, 2.51, 0], [0, 0, 3.46]]}, {"site": "Sn", "mean": 3.79, "tensor": [[4.49, 0, 0], [0, 4.49, 0], [0, 0, 2.39]]}, {"site": "Te", "mean": 4.7, "tensor": [[5.31, 0, 0], [0, 5.31, 0], [0, 0, 3.46]]}, {"site": "O", "mean": -1.89, "tensor": [[-1.65, -0.11, 0.42], [-0.09, -2.46, 0.14], [0.46, 0.12, -1.55]]}]}, "ground_state": {"method": "r²SCAN", "program": "dft", "energy_above_hull_meV_per_atom": 0, "magnetic_order": "none"}, "run_times": {"this_property": ["HSE06 single point (9 atoms, 3×3×3 k-mesh): 8 s on 16 vCPUs (AMD EPYC).", "HSE06 DFPT permittivity and Born charges with their ground state (9 atoms, 3×3×3 k-mesh, further k-points of its own for the field's response): 32 s on 16 vCPUs (AMD EPYC).", "Together these used 11 vCPU-minutes."]}}